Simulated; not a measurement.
{"title": "Selective deposition: a molecule's loss from a full layer of PhNMe₂ [N,N-dimethylaniline] on bare Ru(0001), by H₂ [hydrogen]", "notation": "A star marks what is bound to the surface. Where an atom or a bond is called the face's, it may be the layer's.", "scope": "Only a few sorts of loss were searched, and “the by-product” is whatever leaves the layer. The co-reactant has to react within the layer. Any that splits elsewhere on the metal and diffuses in is left out. No other isomer of what leaves was searched.", "series": [{"series": "Selective deposition: a molecule's loss from a layer of PhNMe₂ [N,N-dimethylaniline] on each surface, by H₂ [hydrogen]", "what_changes": "the surface"}, {"series": "Selective deposition: a molecule's loss from a layer of each inhibitor on bare Ru(0001), by H₂ [hydrogen]", "what_changes": "the inhibitor"}, {"series": "Selective deposition: a molecule's loss from a layer of PhNMe₂ [N,N-dimethylaniline] on bare Ru(0001), by each co-reactant", "what_changes": "the co-reactant"}], "method": {"slab": "The slab was cut from the bulk crystal, with 4 atomic layers. The lowest 2 are held at the bulk's places. Its pattern was then repeated in a wider cell. It carries a layer of C₈H₁₀N from PhNMe₂, held by C–Ru and N–Ru bonds (PhNMe₂ → C₈H₁₀N* + ½ H₂), with 3 in the cell, or 1.9 per nm². Learned potentials proposed that packing, and it's full by our own criterion. For each sort of loss up to three molecules were tried, from the half that the potential finds better held (or the nearest pairs, for a disulfide), and the easiest is given. A weaker one may go sooner, and the last ones later. For this record DFT relaxed all but the 50 held atoms of the slab's 157 (Ru₁₀₀C₂₄H₃₀N₃), in a periodic cell of 13.49 by 13.49 Å at 120° (1.57 nm²) that is 27.5 Å high.", "dft": "Plane-wave PAW DFT, with a cutoff of 510 eV (around which the plane waves fade out), a 2×2 mesh of k-points shifted from Γ by 0.5 and 0.5 of a step, Gaussian smearing of 0.2 eV and a dipole correction. Each gas is one molecule in a box, at the same cutoff. Structures were converged on r²SCAN+rVV10's own forces, to 0.03 eV/Å unless a doubt says otherwise, by our optimiser, in which a learned potential only chooses the next point. Each energy is then a single point with a search for lower electronic states, magnetic ones included. The values in optB88-vdW, rev-vdW-DF2 and RPBE are such single points on r²SCAN+rVV10's structures, and not those methods' own minima or saddles. RPBE has no dispersion term, so can put a state that dispersion binds, as it does a large adsorbed molecule, far too high.", "search_for_poses": "The bound state is the lowest unreacted one that the searches for reactions met, so only places near the reacting sites were tried.", "search_for_reactions": "The sorts of reaction were chosen by rule, from the molecule's groups and the face's sites. Each was searched with the potential PET-MAD (PET-MAD-S 1.6, learned from r²SCAN without spin), with D3(BJ) added, from many docked starts at a few sites of each kind, by climbing from half-made bonds and by driving them. DFT followed the likeliest paths of the likeliest sorts, going by their tops and by how firmly their products are held. A product is its own path's, and a lower one may lie at another site. A saddle has a negative curvature in DFT, and was followed down on both sides. No barrier was searched for between the gas, the bound state and a path's own start. A lower path, or another reaction altogether, may exist.", "warnings": "The optimiser's points go through the program's interface for dynamics, which can warn of a trajectory's energy whenever the search jumps to an unrelated structure. A real change of electronic state at a given structure shows against its single point, and is then listed as a doubt.", "states": "All of these are r²SCAN+rVV10's, unless a key names another method. An atom's number is its place in the cell, and a bonded neighbour is any atom within about 1.3 times the sum of the covalent radii, which at a saddle can be a mere contact. Energies count from the surface before the step, with any arriving gas far away. An imaginary wavenumber is from DFT's curvature along a direction that the optimiser's model gave, so its size is a lower limit. Where a molecule has no bound empty level, its LUMO is a state of its box. A d band's centre is taken from 10 eV below the Fermi level to 5 eV above. The dipole is the whole cell's, and is positive where its positive end is on top. Lists of vibrations hold the other atoms still, and so can give a smaller imaginary one. Positions are those of the molecule and the atoms that hold it, with the vacuum along +z."}, "known_errors": ["This method's transition states missed our check against measurements: r²SCAN+rVV10 put 18 of 19, mostly of small molecules on silicon and metals, lower against the gas than experiments do, and was off by 0.38 eV on average (76% of their mean size, or 3.7 decades in a rate at 250 °C), and rev-vdW-DF2 by 0.30 eV (59%). A second check judged r²SCAN+rVV10's mean errors by pass marks that we fixed beforehand. Its measurements are mostly of small molecules, and its desorptions mostly of weakly bound ones, near 200 K. The 55 free-energy barriers to desorption from metals were 22% off, mostly too high, which passes, but is no better than guessing one value for all (rev-vdW-DF2 was 30% off, mostly too low, and misses). Without Au and Ag r²SCAN+rVV10's error is 32%, which would miss. The 31 on bare oxides and graphite were 18% off, which passes (rev-vdW-DF2 was 29% off, and misses). The 20 prefactors of desorption were 1.5 decades off, mostly too high, which only just passes, but is no better than guessing one value for all. The 16 free-energy barriers to a first reaction on metals were 26% off, mostly too low, which misses (rev-vdW-DF2 was 26% off, mostly too low, and misses). The 14 free-energy barriers to a layer's decomposition on metals were 51% off, mostly too high, which misses, and is no better than guessing one value for all (rev-vdW-DF2 was 50% off, and misses). The worst was four times too high, in a perfect layer that left its fragments no free site, and 3 more layers gave no value. The 10 chances that a precursor reacts at a collision were 4.2 decades off, too high in 8, which misses, and is no better than guessing one value for all (rev-vdW-DF2 was 4.0 decades off, too high in 8, and misses). About half of those references are our estimates from the dose that saturates a face, whereas the calculation is for its best site. The 12 chances that H₂ or CH₄ reacts at a collision with a metal were 1.6 decades off, too high in 12, which passes (rev-vdW-DF2 was 1.0 decades off, too high in 10, and passes). The 43 full layers' densities were 27% off, which misses. On metals the outcome was right for 42 of 43 molecules that react on heating, and 18 of 27 that leave whole, which misses. Another 5 of its slowest cases hadn't ended. No rate was checked for a precursor of Mo, Ru or Hf, on a native oxide, or for any precursor on a layer.", "Outside the rates, energies are electronic ones, extrapolated to no smearing, with no zero-point, thermal or entropy terms and no spin–orbit coupling. They hold for this slab and coverage, and the slab's size wasn't varied for this case.", "The layer is one small, perfect patch, and its neighbours' rearranging adds noise to every energy. A molecule beside a gap, a step or an earlier loss may go much sooner. One that has made further bonds to the face or to its neighbours, which this layer leaves out, may go much later.", "These are calculated steps on ideal slabs, and no forecast of whether or where a film grows, even where the methods agree. A rule that we built on such steps called 22 of 50 published cases of selective deposition rightly (44%), where always saying “no selectivity” gets 25."], "doubts": ["Some of these results are doubtful; see the notes after them."], "binding": {"value": {"quantity": "adsorption energy, which is negative where it binds. With its sign turned it's the barrier to desorption, if none lies in the way of adsorption", "eV": {"r²SCAN+rVV10": -0.14, "optB88-vdW": -0.12, "rev-vdW-DF2": -0.11, "RPBE": 0.14}, "agreement": "The slab's 3 methods with dispersion agree on the sign, and span 0.03 eV, or 21% of r²SCAN+rVV10's value. RPBE, without dispersion, has the opposite sign to r²SCAN+rVV10."}, "held_by": "no bond or hydrogen bond, going by distances", "shortest_distances_Å": {"its H to the face's Ru": 2.65}, "states": {"the surface alone": {"bonded_neighbours_Å": {"Ru88": "9 Ru at 2.55 to 2.75", "H115": "C105 1.09"}, "bader_charges_e": {"Ru88": -0.05, "H115": 0.02}, "work_function_eV": 2.98, "d_band_centres_from_the_fermi_level_eV": {"Ru88": -1.72}, "dipole_e_Å": 1.86}, "the free molecule": {"bonded_neighbours_Å": {"H158": "H159 0.74", "H159": "H158 0.74"}, "bader_charges_e": {"H158": 0.0, "H159": 0.0}, "homo_lumo_gap_eV": {"r²SCAN+rVV10": 10.91}}, "the bound molecule": {"bonded_neighbours_Å": {"Ru88": "9 Ru at 2.55 to 2.74", "H115": "C105 1.09", "H158": "H159 0.76", "H159": "H158 0.76"}, "bader_charges_e": {"Ru88": -0.04, "H115": 0.02, "H158": -0.05, "H159": 0.01, "sum over the atoms from the gas": -0.04}, "work_function_eV": 3.0, "dipole_e_Å": 1.85}}, "vibrations": {"method": "r²SCAN+rVV10, harmonic, with imaginary wavenumbers written as negative", "moving_atoms": "H2", "zero_point_energy_less_the_reactants_eV": 0.08, "wavenumbers_per_cm": [4091, 488, 475, 296, 272, 156]}, "positions_Å": "Ru88 4.10 5.46 12.27; C105 7.55 5.06 14.38; H115 6.78 5.55 14.98; H158 4.44 5.27 15.62; H159 4.58 5.27 14.87"}, "reactions": [{"sort": "the group's replacement by the co-reactant", "equation": "C₈H₁₀N* + H₂ → PhNMe₂ + H*", "reacting_bonds": {"where_the_path's_search_began": "at a Ru atom bonded to nine Ru, for the second molecule that was tried", "bonds_to_form": ["H159–C122"], "bonds_to_break": ["H158–H159"], "pairs_that_the_search_drew_together": ["H158–Ru96"], "bonds_free_to_break_or_stay": ["N121–Ru97", "C122–Ru92", "C123–Ru93", "C124–Ru98", "C125–Ru98", "C126–Ru94", "C127–Ru94", "C128–Ru93"]}, "outcome": "Three saddles were found on the path.", "doubts": ["Some of these results are doubtful; see the notes after them."], "values": [{"quantity": "barrier, from the bound molecule to the highest saddle", "eV": {"r²SCAN+rVV10": 0.47, "optB88-vdW": 0.47, "rev-vdW-DF2": 0.47, "RPBE": 0.46}, "agreement": "The slab's 3 methods with dispersion span 0.00 eV, or 0% of r²SCAN+rVV10's value."}, {"quantity": "energy of the highest saddle, from the reactants apart", "eV": {"r²SCAN+rVV10": 0.34, "optB88-vdW": 0.35, "rev-vdW-DF2": 0.37, "RPBE": 0.6}, "agreement": "The slab's 3 methods with dispersion agree on the sign, and span 0.03 eV, or 9% of r²SCAN+rVV10's value. RPBE, without dispersion, has the same sign as r²SCAN+rVV10."}, {"quantity": "largest rise to a saddle on the path itself, between the two states that give it in r²SCAN+rVV10", "definition": "The energy of saddle 3 less that of intermediate 1. It's the path's largest rise from a minimum to a later saddle.", "eV": {"r²SCAN+rVV10": 0.93, "optB88-vdW": 0.93, "rev-vdW-DF2": 0.9, "RPBE": 0.84}, "agreement": "The slab's 3 methods with dispersion span 0.03 eV, or 3% of r²SCAN+rVV10's value."}, {"quantity": "reaction energy with all the products on the surface, from the reactants apart", "eV": {"r²SCAN+rVV10": -0.85, "optB88-vdW": -0.64, "rev-vdW-DF2": -0.67, "RPBE": -0.44}, "agreement": "The slab's 3 methods with dispersion agree on the sign, and span 0.21 eV, or 25% of r²SCAN+rVV10's value. RPBE, without dispersion, has the same sign as r²SCAN+rVV10."}, {"quantity": "reaction energy with the by-product in the gas, from the reactants apart", "eV": {"r²SCAN+rVV10": 1.66, "optB88-vdW": 1.28, "rev-vdW-DF2": 1.42, "RPBE": -1.26}, "agreement": "The slab's 3 methods with dispersion agree on the sign, and span 0.38 eV, or 23% of r²SCAN+rVV10's value. RPBE, without dispersion, has the opposite sign to r²SCAN+rVV10."}, {"quantity": "desorption energy of the by-product, which includes the surface's relaxation afterwards, with no barrier searched for", "eV": {"r²SCAN+rVV10": 2.51, "optB88-vdW": 1.93, "rev-vdW-DF2": 2.08, "RPBE": -0.83}, "agreement": "The slab's 3 methods with dispersion agree on the sign, and span 0.58 eV, or 23% of r²SCAN+rVV10's value. RPBE, without dispersion, has the opposite sign to r²SCAN+rVV10."}], "notes": ["Where two minima follow each other on the path, the saddle between them wasn't located. They can differ in conformation or in bonding."], "states": [{"state": "the path's start", "is": "a minimum", "energy_eV": -0.04, "lengths_Å": {"H159–C122": 4.1, "H158–H159": 0.74, "H158–Ru96": 5.72, "N121–Ru97": 2.2, "C122–Ru92": 2.14, "C123–Ru93": 2.52, "C124–Ru98": 2.15, "C125–Ru98": 2.31, "C126–Ru94": 2.2, "C127–Ru94": 2.36, "C128–Ru93": 2.16}, "bonded_neighbours_Å": {"Ru92": "C122 2.14, 9 Ru at 2.59 to 2.74", "Ru93": "C128 2.16, C123 2.52, 9 Ru at 2.56 to 2.79", "Ru94": "C126 2.20, C127 2.36, 9 Ru at 2.65 to 2.75", "Ru96": "9 Ru at 2.54 to 2.75", "Ru97": "N121 2.20, 9 Ru at 2.56 to 2.78", "Ru98": "C124 2.15, C125 2.31, 9 Ru at 2.63 to 2.79", "N121": "C123 1.43, C120 1.47, C122 1.49, Ru97 2.20", "C122": "H133 1.09, H132 1.10, N121 1.49, Ru92 2.14", "C123": "N121 1.43, C128 1.43, C124 1.45, Ru93 2.52", "C124": "H134 1.08, C125 1.43, C123 1.45, Ru98 2.15", "C125": "H135 1.08, C124 1.43, C126 1.44, Ru98 2.31", "C126": "H136 1.08, C127 1.42, C125 1.44, Ru94 2.20", "C127": "H137 1.08, C126 1.42, C128 1.46, Ru94 2.36", "C128": "H138 1.08, C123 1.43, C127 1.46, Ru93 2.16", "H158": "H159 0.74", "H159": "H158 0.74"}, "bader_charges_e": {"Ru92": 0.1, "Ru93": 0.11, "Ru94": 0.09, "Ru96": -0.01, "Ru97": 0.14, "Ru98": 0.1, "N121": -1.09, "C122": 0.12, "C123": 0.26, "C124": -0.11, "C125": -0.12, "C126": -0.1, "C127": -0.11, "C128": -0.11, "H158": 0.01, "H159": -0.01, "sum over the atoms from the gas": 0.0}, "work_function_eV": 2.97, "dipole_e_Å": 1.87}, {"state": "saddle 1", "is": "a saddle", "energy_eV": 0.34, "lengths_Å": {"H159–C122": 2.91, "H158–H159": 0.75, "H158–Ru96": 3.45, "N121–Ru97": 2.23, "C122–Ru92": 2.13, "C123–Ru93": 2.5, "C124–Ru98": 2.15, "C125–Ru98": 2.31, "C126–Ru94": 2.21, "C127–Ru94": 2.29, "C128–Ru93": 2.17}, "angles_deg": {"H158–H159–C122": 100, "Ru92–C122–H159": 103}, "imaginary_wavenumber_per_cm": 192, "bonded_neighbours_Å": {"Ru92": "C122 2.13, 9 Ru at 2.59 to 2.73", "Ru93": "C128 2.17, C123 2.50, 9 Ru at 2.56 to 2.78", "Ru94": "C126 2.21, C127 2.29, 9 Ru at 2.65 to 2.76", "Ru96": "9 Ru at 2.54 to 2.73", "Ru97": "N121 2.23, 9 Ru at 2.57 to 2.79", "Ru98": "C124 2.15, C125 2.31, 9 Ru at 2.63 to 2.79", "N121": "C123 1.43, C120 1.47, C122 1.49, Ru97 2.23", "C122": "H133 1.08, H132 1.10, N121 1.49, Ru92 2.13", "C123": "N121 1.43, C128 1.43, C124 1.44, Ru93 2.50", "C124": "H134 1.08, C125 1.42, C123 1.44, Ru98 2.15", "C125": "H135 1.08, C124 1.42, C126 1.44, Ru98 2.31", "C126": "H136 1.08, C127 1.42, C125 1.44, Ru94 2.21", "C127": "H137 1.08, C126 1.42, C128 1.46, Ru94 2.29", "C128": "H138 1.08, C123 1.43, C127 1.46, Ru93 2.17", "H158": "H159 0.75", "H159": "H158 0.75"}, "bader_charges_e": {"Ru92": 0.11, "Ru93": 0.11, "Ru94": 0.09, "Ru96": -0.03, "Ru97": 0.13, "Ru98": 0.1, "N121": -1.09, "C122": 0.12, "C123": 0.26, "C124": -0.11, "C125": -0.12, "C126": -0.1, "C127": -0.11, "C128": -0.11, "H158": -0.05, "H159": 0.02}, "work_function_eV": 3.0, "dipole_e_Å": 1.85}, {"state": "intermediate 1", "is": "a minimum", "energy_eV": -1.0, "lengths_Å": {"H159–C122": 3.31, "H158–H159": 2.81, "H158–Ru96": 1.78, "N121–Ru97": 2.28, "C122–Ru92": 2.14, "C123–Ru93": 2.47, "C124–Ru98": 2.15, "C125–Ru98": 2.31, "C126–Ru94": 2.2, "C127–Ru94": 2.3, "C128–Ru93": 2.18}, "bonded_neighbours_Å": {"Ru92": "C122 2.14, 9 Ru at 2.61 to 2.75", "Ru93": "C128 2.18, C123 2.47, 9 Ru at 2.57 to 2.77", "Ru94": "C126 2.20, C127 2.30, 9 Ru at 2.65 to 2.75", "Ru96": "H158 1.78, H159 1.83, 9 Ru at 2.56 to 2.78", "Ru97": "N121 2.28, 9 Ru at 2.58 to 2.77", "Ru98": "C124 2.15, C125 2.31, 9 Ru at 2.63 to 2.77", "N121": "C123 1.43, C120 1.47, C122 1.48, Ru97 2.28", "C122": "H133 1.09, H132 1.10, N121 1.48, Ru92 2.14", "C123": "N121 1.43, C128 1.43, C124 1.45, Ru93 2.47", "C124": "H134 1.08, C125 1.42, C123 1.45, Ru98 2.15", "C125": "H135 1.08, C124 1.42, C126 1.44, Ru98 2.31", "C126": "H136 1.08, C127 1.42, C125 1.44, Ru94 2.20", "C127": "H137 1.08, C126 1.42, C128 1.46, Ru94 2.30", "C128": "H138 1.08, C123 1.43, C127 1.46, Ru93 2.18", "H158": "Ru96 1.78, Ru76 1.82", "H159": "Ru96 1.83, Ru100 1.88, Ru91 1.88"}, "bader_charges_e": {"Ru92": 0.12, "Ru93": 0.11, "Ru94": 0.1, "Ru96": 0.13, "Ru97": 0.18, "Ru98": 0.1, "N121": -1.09, "C122": 0.13, "C123": 0.27, "C124": -0.11, "C125": -0.12, "C126": -0.1, "C127": -0.11, "C128": -0.11, "H158": -0.26, "H159": -0.28}, "work_function_eV": 3.01, "dipole_e_Å": 1.84, "other_bonds_since_the_reactants": "Ru76–H158, Ru91–H159, Ru96–H159 and Ru100–H159 formed"}, {"state": "intermediate 2", "is": "a minimum", "energy_eV": -0.66, "lengths_Å": {"H159–C122": 2.32, "H158–H159": 2.08, "H158–Ru96": 1.62, "N121–Ru97": 2.27, "C122–Ru92": 2.15, "C123–Ru93": 2.48, "C124–Ru98": 2.14, "C125–Ru98": 2.32, "C126–Ru94": 2.21, "C127–Ru94": 2.26, "C128–Ru93": 2.19}, "other_bonds_since_the_reactants": "Ru91–H159, Ru92–H159 and Ru96–H159 formed"}, {"state": "saddle 2", "is": "a saddle", "energy_eV": -0.49, "lengths_Å": {"H159–C122": 2.23, "H158–H159": 1.92, "H158–Ru96": 1.64, "N121–Ru97": 2.25, "C122–Ru92": 2.15, "C123–Ru93": 2.51, "C124–Ru98": 2.15, "C125–Ru98": 2.31, "C126–Ru94": 2.22, "C127–Ru94": 2.26, "C128–Ru93": 2.18}, "angles_deg": {"H158–H159–C122": 106, "Ru92–C122–H159": 49}, "imaginary_wavenumber_per_cm": 518, "bonded_neighbours_Å": {"Ru92": "H159 1.81, C122 2.15, 9 Ru at 2.64 to 2.83", "Ru93": "C128 2.18, C123 2.51, 9 Ru at 2.56 to 2.78", "Ru94": "C126 2.22, C127 2.26, 9 Ru at 2.66 to 2.76", "Ru96": "H158 1.64, H159 1.81, 9 Ru at 2.55 to 2.80", "Ru97": "N121 2.25, 9 Ru at 2.58 to 2.78", "Ru98": "C124 2.15, C125 2.31, 9 Ru at 2.62 to 2.78", "N121": "C123 1.43, C120 1.47, C122 1.48, Ru97 2.25", "C122": "H133 1.08, H132 1.09, N121 1.48, Ru92 2.15", "C123": "N121 1.43, C128 1.43, C124 1.44, Ru93 2.51", "C124": "H134 1.08, C125 1.42, C123 1.44, Ru98 2.15", "C125": "H135 1.08, C124 1.42, C126 1.44, Ru98 2.31", "C126": "H136 1.08, C127 1.42, C125 1.44, Ru94 2.22", "C127": "H137 1.08, C126 1.42, C128 1.46, Ru94 2.26", "C128": "H138 1.08, C123 1.43, C127 1.46, Ru93 2.18", "H158": "Ru96 1.64", "H159": "Ru91 1.77, Ru92 1.81, Ru96 1.81"}, "bader_charges_e": {"Ru92": 0.17, "Ru93": 0.11, "Ru94": 0.09, "Ru96": 0.1, "Ru97": 0.13, "Ru98": 0.1, "N121": -1.09, "C122": 0.15, "C123": 0.26, "C124": -0.11, "C125": -0.12, "C126": -0.1, "C127": -0.11, "C128": -0.11, "H158": -0.22, "H159": -0.2}, "work_function_eV": 3.01, "dipole_e_Å": 1.84, "other_bonds_since_the_reactants": "Ru91–H159 formed"}, {"state": "intermediate 3", "is": "a minimum", "energy_eV": -0.62, "lengths_Å": {"H159–C122": 2.17, "H158–H159": 1.79, "H158–Ru96": 1.89, "N121–Ru97": 2.26, "C122–Ru92": 2.16, "C123–Ru93": 2.51, "C124–Ru98": 2.15, "C125–Ru98": 2.31, "C126–Ru94": 2.22, "C127–Ru94": 2.26, "C128–Ru93": 2.18}, "other_bonds_since_the_reactants": "Ru91–H158, Ru91–H159, Ru92–H159, Ru96–H159 and Ru100–H158 formed"}, {"state": "saddle 3", "is": "a saddle", "energy_eV": -0.07, "lengths_Å": {"H159–C122": 1.44, "H158–H159": 2.13, "H158–Ru96": 1.86, "N121–Ru97": 2.29, "C122–Ru92": 2.3, "C123–Ru93": 2.5, "C124–Ru98": 2.15, "C125–Ru98": 2.29, "C126–Ru94": 2.21, "C127–Ru94": 2.28, "C128–Ru93": 2.18}, "angles_deg": {"H158–H159–C122": 143, "Ru92–C122–H159": 47}, "imaginary_wavenumber_per_cm": 916, "bonded_neighbours_Å": {"Ru92": "H159 1.68, C122 2.30, 9 Ru at 2.62 to 2.77", "Ru93": "C128 2.18, C123 2.50, 9 Ru at 2.57 to 2.78", "Ru94": "C126 2.21, C127 2.28, 9 Ru at 2.66 to 2.75", "Ru96": "H158 1.86, 9 Ru at 2.56 to 2.79", "Ru97": "N121 2.29, 9 Ru at 2.56 to 2.78", "Ru98": "C124 2.15, C125 2.29, 9 Ru at 2.63 to 2.78", "N121": "C123 1.44, C122 1.47, C120 1.47, Ru97 2.29", "C122": "H132 1.09, H133 1.09, N121 1.47, Ru92 2.30", "C123": "C128 1.43, C124 1.44, N121 1.44, Ru93 2.50", "C124": "H134 1.08, C125 1.43, C123 1.44, Ru98 2.15", "C125": "H135 1.08, C124 1.43, C126 1.44, Ru98 2.29", "C126": "H136 1.08, C127 1.42, C125 1.44, Ru94 2.21", "C127": "H137 1.08, C126 1.42, C128 1.46, Ru94 2.28", "C128": "H138 1.08, C123 1.43, C127 1.46, Ru93 2.18", "H158": "Ru100 1.83, Ru96 1.86, Ru91 1.89", "H159": "Ru92 1.68"}, "bader_charges_e": {"Ru92": 0.05, "Ru93": 0.1, "Ru94": 0.09, "Ru96": 0.06, "Ru97": 0.12, "Ru98": 0.1, "N121": -1.08, "C122": 0.17, "C123": 0.25, "C124": -0.11, "C125": -0.12, "C126": -0.1, "C127": -0.11, "C128": -0.1, "H158": -0.28, "H159": 0.0}, "work_function_eV": 2.9, "dipole_e_Å": 1.93, "other_bonds_since_the_reactants": "Ru91–H158 and Ru100–H158 formed"}, {"state": "the path's end", "is": "a minimum", "energy_eV": -0.85, "lengths_Å": {"H159–C122": 1.09, "H158–H159": 2.78, "H158–Ru96": 1.84, "N121–Ru97": 2.3, "C122–Ru92": 3.21, "C123–Ru93": 2.66, "C124–Ru98": 2.15, "C125–Ru98": 2.36, "C126–Ru94": 2.18, "C127–Ru94": 2.42, "C128–Ru93": 2.17}, "bonded_neighbours_Å": {"Ru92": "9 Ru at 2.55 to 2.72", "Ru93": "C128 2.17, 9 Ru at 2.58 to 2.80", "Ru94": "C126 2.18, C127 2.42, 9 Ru at 2.61 to 2.76", "Ru96": "H158 1.84, 9 Ru at 2.56 to 2.76", "Ru97": "N121 2.30, 9 Ru at 2.58 to 2.79", "Ru98": "C124 2.15, C125 2.36, 9 Ru at 2.62 to 2.80", "N121": "C123 1.43, C122 1.47, C120 1.47, Ru97 2.30", "C122": "H159 1.09, H132 1.10, H133 1.10, N121 1.47", "C123": "N121 1.43, C124 1.44, C128 1.44", "C124": "H134 1.08, C125 1.44, C123 1.44, Ru98 2.15", "C125": "H135 1.08, C124 1.44, C126 1.44, Ru98 2.36", "C126": "H136 1.08, C127 1.41, C125 1.44, Ru94 2.18", "C127": "H137 1.08, C126 1.41, C128 1.45, Ru94 2.42", "C128": "H138 1.08, C123 1.44, C127 1.45, Ru93 2.17", "H158": "Ru96 1.84, Ru91 1.85, Ru100 1.88", "H159": "C122 1.09"}, "bader_charges_e": {"Ru92": -0.05, "Ru93": 0.1, "Ru94": 0.1, "Ru96": 0.03, "Ru97": 0.09, "Ru98": 0.09, "N121": -1.09, "C122": 0.34, "C123": 0.26, "C124": -0.11, "C125": -0.12, "C126": -0.1, "C127": -0.11, "C128": -0.11, "H158": -0.29, "H159": 0.03}, "work_function_eV": 2.87, "dipole_e_Å": 1.97, "other_bonds_since_the_reactants": "Ru91–H158 and Ru100–H158 formed"}, {"state": "the surface after the step", "is": "a minimum", "lengths_Å": {"H158–Ru96": 1.85}, "bonded_neighbours_Å": {"Ru92": "9 Ru at 2.57 to 2.76", "Ru93": "9 Ru at 2.57 to 2.70", "Ru94": "9 Ru at 2.56 to 2.70", "Ru96": "H158 1.85, 9 Ru at 2.56 to 2.79", "Ru97": "9 Ru at 2.57 to 2.72", "Ru98": "9 Ru at 2.57 to 2.72", "H158": "Ru96 1.85, Ru91 1.85, Ru100 1.87"}, "bader_charges_e": {"Ru92": -0.07, "Ru93": -0.08, "Ru94": -0.08, "Ru96": 0.02, "Ru97": -0.08, "Ru98": -0.09, "H158": -0.28}, "work_function_eV": 3.47, "dipole_e_Å": 1.46, "other_bonds_since_the_reactants": "Ru91–H158 and Ru100–H158 formed"}, {"state": "the leaving gas", "is": "a molecule of C₈H₁₁N", "lengths_Å": {"H159–C122": 1.09}, "bonded_neighbours_Å": {"N121": "C123 1.38, C122 1.45, C120 1.45", "C122": "H159 1.09, H132 1.09, H133 1.10, N121 1.45", "C123": "N121 1.38, C124 1.41, C128 1.41", "C124": "H134 1.08, C125 1.39, C123 1.41", "C125": "H135 1.08, C124 1.39, C126 1.39", "C126": "H136 1.08, C125 1.39, C127 1.39", "C127": "H137 1.08, C128 1.39, C126 1.39", "C128": "H138 1.08, C127 1.39, C123 1.41", "H159": "C122 1.09"}, "bader_charges_e": {"N121": -1.19, "C122": 0.42, "C123": 0.42, "C124": -0.03, "C125": -0.01, "C126": -0.02, "C127": -0.01, "C128": -0.03, "H159": 0.0}, "homo_lumo_gap_eV": {"r²SCAN+rVV10": 4.02}}], "vibrations_at_its_top": {"method": "r²SCAN+rVV10, harmonic, with imaginary wavenumbers written as negative", "moving_atoms": "C8H12N", "zero_point_energy_less_the_reactants_eV": 0.14, "wavenumbers_per_cm": [4208, 3212, 3183, 3177, 3172, 3157, 3153, 3142, 3114, 2990, 2980, 1492, 1485, 1462, 1459, 1456, 1420, 1419, 1392, 1374, 1289, 1287, 1187, 1151, 1146, 1128, 1118, 1084, 1037, 1004, 981, 948, 879, 853, 810, 772, 743, 720, 696, 657, 629, 606, 572, 546, 540, 527, 510, 489, 481, 478, 472, 433, 375, 322, 310, 298, 284, 182, 181, 130, 116, 109, -191]}, "positions_Å": {"saddle 1": "Ru92 5.39 7.80 12.36; Ru93 2.70 7.75 12.31; Ru94 0.01 7.75 12.43; Ru96 6.78 10.12 12.29; Ru97 4.11 10.11 12.34; Ru98 1.32 10.17 12.39; C120 4.46 10.49 15.49; N121 4.13 9.48 14.47; C122 5.11 8.36 14.40; C123 2.75 9.08 14.42; C124 1.76 10.13 14.49; C125 0.38 9.78 14.47; C126 -0.04 8.40 14.53; C127 0.94 7.38 14.49; C128 2.37 7.71 14.45; H129 4.37 10.06 16.50; H130 3.82 11.36 15.39; H131 5.48 10.81 15.31; H132 4.80 7.52 15.03; H133 6.04 8.75 14.80; H134 2.04 11.10 14.86; H135 -0.32 10.53 14.80; H136 -1.00 8.19 14.97; H137 0.67 6.41 14.89; H138 3.05 6.98 14.89; H158 7.38 10.07 15.69; H159 7.49 9.93 14.96", "the surface after the step": "Ru91 8.12 7.74 12.41; Ru92 5.37 7.78 12.31; Ru93 2.71 7.78 12.31; Ru94 0.01 7.78 12.30; Ru96 6.69 10.11 12.31; Ru97 4.07 10.10 12.30; Ru98 1.35 10.12 12.31; Ru100 9.48 10.20 12.39; H158 8.07 9.37 13.30"}, "notes_on_the_results": {"doubts": ["At saddle 1 none of the step's own bonds is clearly forming or breaking: each is either well beyond a bond's length or little changed by the unstable mode, in which H159 moves most. So it's either a very loose saddle or that of another motion on the way, such as a group's turning. Values that rest on it are this path's, and a better path may lie lower."]}}], "rates": {"about": "Rates are by transition-state theory, from each named method's energies on r²SCAN+rVV10's structures, with a value for each temperature. The spread is the range of the methods' logarithms. rev-vdW-DF2 and optB88-vdW are close kin, so their agreement shows little. Gases are ideal, with their translation, rigid rotation, symmetry number and spin. Calculated vibrations are r²SCAN+rVV10's harmonic ones, of the whole molecule and of the surface's light atoms that it engages. A small imaginary one counts as real, and any under 50 cm⁻¹ is raised to that. Every site is taken to cover 0.2 nm², to match the calculated one, to ignore its neighbours and to trap each molecule that strikes it while it's empty. Desorption follows from that by detailed balance. “At once” marks a constant over kT/h, about 10¹³ s⁻¹, where this theory fails and no spread is given. A reaction's rate is how fast an unreacted site is converted for good, if that were its only reaction. A layer's group that leaves as a molecule counts as lost only once it's in the gas. The rate includes the wait for a molecule, so it can't exceed the collisions, and methods that all reach that limit may still differ on the barrier. Tunnelling, other conformers and a weakly bound molecule's free gliding are left out, so the spread isn't the whole error. These are single steps on an ideal face, and not rates of growth.", "celsius": [150, 250, 350, 450], "gas_pressure_Pa": 10, "log10_collisions_with_a_site_per_second": [5.3, 5.2, 5.2, 5.1], "the_whole_molecule": {"vibrations": "calculated", "entropy_of_adsorption_J_per_mol_K_at_250_C_and_1_bar": -97, "desorption": {"log10_rate_constant_per_second": {"r²SCAN+rVV10": ["at once", "at once", "at once", "at once"], "rev-vdW-DF2": ["at once", "at once", "at once", "at once"], "optB88-vdW": ["at once", "at once", "at once", "at once"]}}, "log10_share_of_sites_taken_if_it_did_not_react": {"r²SCAN+rVV10": [-8.2, -8.4, -8.5, -8.6], "rev-vdW-DF2": [-8.5, -8.7, -8.7, -8.7], "optB88-vdW": [-8.4, -8.5, -8.6, -8.6], "spread": [0.3, 0.3, 0.2, 0.1]}}, "reactions": [{"equation": "C₈H₁₀N* + H₂ → PhNMe₂ + H*", "note": "Its path passes through a minimum at -1.00 eV in r²SCAN+rVV10, and its rate includes the wait there, with another state's vibrations standing in for that minimum's.", "vibrations": "calculated", "over_its_transition_state_from_the_bound_molecule": {"log10_prefactor_per_second_at_250_C": 11.9, "arrhenius_activation_energy_eV_at_250_C": {"r²SCAN+rVV10": 0.52, "rev-vdW-DF2": 0.52, "optB88-vdW": 0.51}, "log10_rate_constant_per_second": {"r²SCAN+rVV10": [5.8, 7.0, 7.8, 8.3], "rev-vdW-DF2": [5.8, 7.0, 7.8, 8.3], "optB88-vdW": [5.8, 7.0, 7.8, 8.4], "spread": [0.0, 0.0, 0.0, 0.1]}}, "log10_reverse_rate_constant_per_second": {"r²SCAN+rVV10": [-0.2, 2.4, 4.2, 5.5], "rev-vdW-DF2": [1.7, 3.9, 5.4, 6.6], "optB88-vdW": [2.2, 4.3, 5.8, 6.9], "spread": [2.4, 1.9, 1.6, 1.4]}, "desorption_of_its_by_product": {"log10_prefactor_per_second_at_250_C": 20.2, "arrhenius_activation_energy_eV_at_250_C": {"r²SCAN+rVV10": 2.49, "rev-vdW-DF2": 2.07, "optB88-vdW": 1.91}, "log10_rate_constant_per_second": {"r²SCAN+rVV10": [-9.4, -3.7, 0.1, 2.8], "rev-vdW-DF2": [-4.4, 0.3, 3.5, 5.8], "optB88-vdW": [-2.6, 1.8, 4.8, 6.8], "spread": [6.8, 5.5, 4.7, 4.0]}}, "log10_chance_that_a_colliding_molecule_reacts_before_it_leaves": {"r²SCAN+rVV10": [-17.0, -12.8, -10.0, -8.0], "rev-vdW-DF2": [-14.1, -10.5, -8.1, -6.4], "optB88-vdW": [-12.5, -9.2, -7.0, -5.7], "spread": [4.5, 3.6, 3.0, 2.3]}, "log10_rate_per_site_per_second": {"r²SCAN+rVV10": [-13.0, -7.6, -4.8, -2.9], "rev-vdW-DF2": [-8.9, -5.3, -2.9, -1.3], "optB88-vdW": [-7.3, -4.0, -1.9, -0.6], "spread": [5.7, 3.6, 2.9, 2.3]}}]}, "notes_on_the_results": {"doubts": ["The layer is crowded, in that its weakest molecule gains 1.3 eV less than a lone one in r²SCAN+rVV10. Any one molecule's loss can relieve that, so a fast loss may only thin the layer."]}, "run_times": ["r²SCAN+rVV10 relaxation, with the learned potential PET-MAD choosing the steps, 9 runs (139 to 159 atoms): 201 to 1,884 s each on 16 vCPUs (AMD EPYC, Intel Xeon).", "r²SCAN+rVV10 single point, with a search for lower electronic states, 20 runs (139 to 159 atoms): 1,536 to 4,499 s each on 16 vCPUs (AMD EPYC, Intel Xeon).", "r²SCAN+rVV10 relaxation of a molecule in the DFT code, with the learned potential PET-MAD choosing the steps, 3 runs (2 to 20 atoms): 15 to 47 s each on 8 vCPUs (AMD EPYC).", "r²SCAN+rVV10 single point of a molecule in the DFT code, with a search for lower electronic states, 3 runs (2 to 20 atoms): 15 to 65 s each on 8 vCPUs (AMD EPYC).", "search for the step's paths with the learned potential PET-MAD and D3(BJ) (159 atoms): 4,256 s on 32 vCPUs (Intel Xeon).", "r²SCAN+rVV10 search for saddles and their ends in the DFT code, with the learned potential PET-MAD choosing the steps, 7 runs (159 atoms): 7,373 to 24,080 s each on 16 vCPUs (Intel Xeon).", "anneals by molecular dynamics, and relaxations with a learned potential, and not DFT, 2 runs (139 atoms): 31 to 53 s each on one shared H100.", "rev-vdW-DF2 single point of a molecule in the DFT code, with a search for lower electronic states, 3 runs (2 to 20 atoms): 9 to 55 s each on 8 vCPUs (AMD EPYC, Intel Xeon).", "optB88-vdW single point of a molecule in the DFT code, with a search for lower electronic states, 3 runs (2 to 20 atoms): 10 to 54 s each on 8 vCPUs (AMD EPYC, Intel Xeon).", "RPBE single point of a molecule in the DFT code, with a search for lower electronic states, 3 runs (2 to 20 atoms): 5 to 33 s each on 8 vCPUs (AMD EPYC, Intel Xeon).", "rev-vdW-DF2 single point, with a search for lower electronic states, 2 runs (157 to 159 atoms): 745 to 1,809 s each on 16 vCPUs (AMD EPYC, Intel Xeon).", "optB88-vdW single point, with a search for lower electronic states, 2 runs (157 to 159 atoms): 673 to 849 s each on 16 vCPUs (AMD EPYC).", "RPBE single point, with a search for lower electronic states, 2 runs (157 to 159 atoms): 633 to 1,258 s each on 16 vCPUs (AMD EPYC, Intel Xeon).", "rev-vdW-DF2 single points on 4 structures in the DFT code, with a search for lower electronic states (159 atoms): 3,938 s on 16 vCPUs (Intel Xeon).", "optB88-vdW single points on 4 structures in the DFT code, with a search for lower electronic states (159 atoms): 8,506 s on 16 vCPUs (Intel Xeon).", "RPBE single points on 4 structures in the DFT code, with a search for lower electronic states (159 atoms): 9,204 s on 16 vCPUs (Intel Xeon).", "rev-vdW-DF2 single points on 7 structures in the DFT code, with a search for lower electronic states (159 atoms): 6,732 s on 16 vCPUs (Intel Xeon).", "optB88-vdW single points on 7 structures in the DFT code, with a search for lower electronic states (159 atoms): 8,325 s on 16 vCPUs (Intel Xeon).", "RPBE single points on 7 structures in the DFT code, with a search for lower electronic states (159 atoms): 5,778 s on 16 vCPUs (Intel Xeon).", "r²SCAN+rVV10 force constants by finite differences in the DFT code, 8 runs (139 to 159 atoms): 1,229 to 12,990 s each on 16 vCPUs (AMD EPYC, Intel Xeon).", "r²SCAN+rVV10 force constants by finite differences in the DFT code, 2 runs (2 to 20 atoms): 29 to 939 s each on 8 vCPUs (AMD EPYC, Intel Xeon)."]}